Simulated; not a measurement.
{"material": "amorphous SiO₂/largely crystalline HfO₂ with an oxide layer of 75% Ag and 25% B", "family": "dipole layers between amorphous silica and largely crystalline hafnia", "design": {"dopant": "B", "codopant": "Ag", "share": 75}, "added_cations_1e14_per_cm2": {"Ag": 5.44, "B": 1.81}, "method": "Learned potentials made this structure. NEP89 quenched the two films, and PET-MAD relaxed them, and then, with every mass set to 25 u, melted the middle of the stack at 5000 K, held it at 3200 K for 4.5 ps, cooled it to 1400 K in 9 ps and then to 100 K, and relaxed it. r²SCAN at 500 eV (PAW, Γ point, dipole correction) then relaxed it for up to 12 steps, towards 0.12 eV/Å. Atoms tagged 0 stayed where the potentials put them, and those tagged 2 moved as one body. The undoped stacks' and crystalline oxides' values were calculated beforehand in the DFT code, with the same PAW files. A threshold shift is the vacuum step of a blank, which is the same stack with a layer of HfO₂, less this stack's.", "check_against_measurements": "This method missed its check: for six elements, differences between mean shifts were 0.32 V off, where 0.25 was allowed and predicting no change gives 0.44. That supports a large change's direction, and not its size. The other quantities are unchecked. No measured shift was compared for Ag. No measured shift was compared for B.", "limits": "There is no silicon channel, gate metal or fixed charge, and the layer was put at the interface by hand. The potentials have no explicit long-range electrostatics. PET-MAD's energies favour large dipoles more than r²SCAN's do, so it probably exaggerates differences between layers. The slab's free faces can set its gap. The melt's height is fixed by an assumed volume for each oxide, which the added thickness mostly repeats.", "note": "This is one small glass. Its step scatters from glass to glass by 0.6 to 1.2 V, depending on the layer, so only the mean of many is a prediction. A state's shares are as the DFT code divides it among the atoms, and another division would give other shares.", "zero_of_the_shifts": "The blank only adds HfO₂ to HfO₂, which should shift nothing, yet its vacuum step lies 0.26 ± 0.05 V from that of the stack with no layer, for an unknown cause. So the zero of these shifts is unsure by about that much, and those from the blank were mostly more negative than the measured ones.", "threshold_shift_of_all_cells_V": {"mean": -0.777, "standard_error": 0.094, "cells": 124, "mean_from_the_stack_with_no_layer": -0.51}, "r2SCAN": {"vacuum_step_hafnia_less_silica_eV": 1.266, "slab_gap_eV": 1.785, "highest_filled_state_shares": {"O": 0.46, "Si": 0.0, "Hf": 0.04, "Ag": 0.5, "B": 0.0}, "lowest_empty_state_shares": {"O": 0.49, "Si": 0.1, "Hf": 0.01, "Ag": 0.4, "B": 0.0}, "threshold_shift_V": -2.884, "largest_force_left_eV_per_angstrom": 0.119, "dopants": {"Ag": {"effective_coordination_number": 3.78, "oxygen_bond_angstrom": 2.387, "share_of_its_oxygens_on_Si": 0.48, "share_of_its_oxygens_on_Hf": 0.65}, "B": {"effective_coordination_number": 2.93, "oxygen_bond_angstrom": 1.375, "share_of_its_oxygens_on_Si": 0.17, "share_of_its_oxygens_on_Hf": 0.83}}, "Si_O_Si_bridges": 44, "oxygens_on_one_Si": 8, "O_O_bonds": 0}, "structure_from_the_learned_potentials": {"cell_angstrom": [10.5, 10.5, 29.0], "elements": "O O O O O O Si Si O Si Si O Si Si O O O Si O O O O O Si O Si O O O O O O Si O O Si Si Si O Si O O O O Si O O O Si O O Si Si Si O Si O O O Si O Si O O O Si O O O Si O O O Hf O Hf O O Hf O O O O O Hf Hf O O O O O O Hf O Hf O O O O Hf O O O O O O Hf Hf Hf Hf O O Hf O O O Hf Hf O O O Hf O O O Hf Hf Hf O Hf O O O Hf Hf O O Hf O O O O O Hf Ag Ag B O Ag O Ag Ag Ag O O B O O", "tags": "01001011010111000000111110000110010111011001010100001110001000111111111121122112221212221211211211112221111212112222212221212222212112111211211111111111111111", "positions_angstrom": [[6.141, 8.973, 7.599], [10.321, 3.711, 12.205], [9.391, 1.949, 9.359], [10.166, 5.298, 6.553], [0.778, 7.68, 10.145], [6.963, 2.756, 8.711], [8.315, 3.23, 9.474], [0.908, 9.968, 13.409], [1.742, 6.793, 5.781], [4.785, 8.676, 10.65], [8.683, 5.002, 7.159], [8.729, 0.363, 11.426], [8.691, 3.696, 12.481], [3.536, 0.638, 12.023], [5.403, 3.307, 6.754], [3.148, 7.397, 7.958], [1.824, 9.548, 8.282], [3.17, 6.574, 6.553], [3.683, 3.306, 8.731], [4.172, 9.455, 9.348], [4.361, 7.079, 10.554], [8.461, 2.286, 13.239], [8.921, 7.437, 11.493], [3.445, 3.359, 10.359], [4.033, 9.606, 11.768], [0.199, 6.823, 6.303], [8.494, 9.266, 6.875], [4.538, 7.1, 5.824], [6.724, 8.22, 5.304], [3.358, 1.776, 10.814], [5.842, 2.094, 15.074], [7.877, 6.436, 6.938], [0.592, 8.653, 8.869], [2.051, 4.04, 10.92], [10.077, 9.801, 9.352], [8.995, 0.385, 9.842], [0.078, 7.447, 11.595], [6.51, 7.403, 14.831], [7.638, 0.006, 9.113], [7.286, 7.388, 11.69], [1.56, 9.547, 14.78], [3.407, 5.007, 6.804], [8.854, 4.558, 8.732], [0.769, 6.091, 12.197], [5.357, 8.448, 6.242], [7.971, 4.817, 13.305], [4.016, 9.436, 6.584], [6.403, 8.605, 10.953], [8.147, 7.855, 6.093], [7.968, 3.675, 6.473], [6.979, 1.038, 6.766], [7.304, 10.127, 7.586], [5.645, 0.818, 14.098], [5.264, 5.738, 10.241], [7.139, 0.173, 13.662], [4.506, 4.257, 7.72], [0.11, 7.644, 7.705], [5.345, 5.358, 8.634], [6.89, 7.512, 13.248], [3.329, 9.028, 8.032], [9.567, 7.525, 5.325], [6.842, 2.643, 7.101], [8.014, 3.493, 11.004], [9.943, 0.18, 13.667], [4.776, 1.343, 12.803], [8.558, 0.714, 13.019], [4.622, 4.369, 10.95], [1.97, 0.503, 12.583], [6.702, 6.047, 10.926], [1.226, 4.534, 12.295], [0.558, 8.698, 12.476], [4.634, 10.331, 14.86], [10.39, 3.619, 23.695], [1.609, 0.359, 19.037], [8.533, 10.1, 18.268], [10.389, 10.31, 22.169], [5.139, 9.191, 21.882], [8.56, 6.489, 18.546], [5.346, 3.541, 19.452], [5.138, 6.469, 21.683], [5.14, 3.94, 21.873], [6.887, 3.62, 23.692], [2.218, 5.555, 17.734], [8.639, 9.195, 21.876], [5.063, 10.368, 19.114], [6.889, 5.058, 22.163], [10.391, 6.426, 23.634], [10.387, 1.176, 23.646], [4.513, 1.815, 18.844], [1.638, 9.19, 21.877], [5.156, 3.704, 17.446], [1.66, 2.54, 18.429], [1.638, 7.717, 23.266], [3.279, 10.245, 20.033], [4.464, 1.846, 16.694], [8.64, 3.945, 21.88], [5.123, 8.561, 18.189], [9.565, 2.55, 18.751], [0.625, 0.542, 17.094], [7.869, 10.241, 16.51], [5.146, 1.219, 21.685], [8.639, 6.472, 21.68], [3.386, 8.866, 23.696], [6.798, 10.442, 20.097], [10.381, 0.224, 20.078], [8.716, 1.488, 16.062], [10.311, 2.366, 16.861], [1.639, 2.471, 23.271], [8.608, 4.407, 19.132], [5.138, 7.719, 23.269], [3.556, 4.516, 20.014], [2.135, 4.081, 13.563], [10.391, 5.056, 22.163], [3.389, 6.423, 23.638], [1.643, 6.467, 21.68], [10.387, 8.867, 23.693], [3.389, 10.304, 22.168], [0.783, 9.044, 16.587], [6.888, 6.426, 23.637], [6.889, 8.868, 23.695], [8.64, 1.224, 21.685], [1.761, 4.312, 19.231], [1.641, 3.938, 21.876], [0.808, 3.234, 15.361], [3.39, 3.617, 23.693], [3.39, 5.056, 22.163], [8.638, 7.722, 23.265], [5.14, 2.472, 23.267], [3.391, 1.175, 23.638], [8.507, 1.046, 19.618], [1.635, 1.218, 21.688], [3.428, 0.045, 17.283], [3.155, 2.836, 15.408], [6.889, 10.31, 22.17], [4.444, 8.915, 16.364], [10.43, 4.846, 19.958], [9.185, 4.436, 17.104], [8.639, 2.472, 23.272], [1.14, 8.982, 18.53], [2.705, 7.731, 16.644], [6.893, 1.177, 23.645], [6.602, 8.791, 15.682], [7.22, 2.696, 19.436], [9.085, 6.498, 16.721], [9.739, 8.084, 19.77], [7.507, 3.708, 15.517], [1.915, 6.651, 17.003], [7.469, 6.334, 15.566], [4.794, 5.322, 16.19], [9.316, 8.627, 16.219], [5.82, 7.03, 19.508], [5.735, 4.126, 13.377], [0.782, 1.8, 10.832], [4.915, 7.139, 15.085], [6.764, 5.038, 19.956], [2.042, 3.356, 14.821], [0.606, 6.833, 16.558], [6.024, 0.426, 17.214]]}, "structure_after_r2SCAN": {"cell_angstrom": [10.5, 10.5, 29.0], "elements": "O O O O O O Si Si O Si Si O Si Si O O O Si O O O O O Si O Si O O O O O O Si O O Si Si Si O Si O O O O Si O O O Si O O Si Si Si O Si O O O Si O Si O O O Si O O O Si O O O Hf O Hf O O Hf O O O O O Hf Hf O O O O O O Hf O Hf O O O O Hf O O O O O O Hf Hf Hf Hf O O Hf O O O Hf Hf O O O Hf O O O Hf Hf Hf O Hf O O O Hf Hf O O Hf O O O O O Hf Ag Ag B O Ag O Ag Ag Ag O O B O O", "tags": "01001011010111000000111110000110010111011001010100001110001000111111111121122112221212221211211211112221111212112222212221212222212112111211211111111111111111", "positions_angstrom": [[6.141, 8.973, 7.599], [10.385, 3.769, 12.121], [9.391, 1.949, 9.359], [10.166, 5.298, 6.553], [0.843, 7.682, 10.121], [6.963, 2.756, 8.711], [8.322, 3.223, 9.477], [1.042, 9.985, 13.365], [1.742, 6.793, 5.781], [4.848, 8.678, 10.631], [8.683, 5.002, 7.159], [8.78, 0.385, 11.426], [8.755, 3.76, 12.449], [3.674, 0.664, 12.003], [5.403, 3.307, 6.754], [3.148, 7.397, 7.958], [1.824, 9.548, 8.282], [3.17, 6.574, 6.553], [3.683, 3.306, 8.731], [4.172, 9.455, 9.348], [4.411, 7.088, 10.55], [8.591, 2.354, 13.217], [8.995, 7.458, 11.42], [3.492, 3.379, 10.36], [4.141, 9.619, 11.755], [0.199, 6.823, 6.303], [8.494, 9.266, 6.875], [4.538, 7.1, 5.824], [6.724, 8.22, 5.304], [3.43, 1.805, 10.813], [5.984, 2.189, 14.973], [7.877, 6.436, 6.938], [0.592, 8.653, 8.869], [2.086, 4.074, 10.848], [10.077, 9.801, 9.352], [9.005, 0.395, 9.842], [0.143, 7.472, 11.574], [6.656, 7.462, 14.766], [7.638, 0.006, 9.113], [7.36, 7.404, 11.624], [1.727, 9.539, 14.704], [3.407, 5.007, 6.804], [8.854, 4.558, 8.732], [0.841, 6.134, 12.182], [5.357, 8.448, 6.242], [8.073, 4.924, 13.231], [4.016, 9.436, 6.584], [6.474, 8.605, 10.856], [8.147, 7.855, 6.093], [7.968, 3.675, 6.473], [6.979, 1.038, 6.766], [7.304, 10.127, 7.586], [5.789, 0.889, 14.034], [5.303, 5.74, 10.244], [7.294, 0.229, 13.664], [4.506, 4.257, 7.72], [0.11, 7.644, 7.705], [5.345, 5.358, 8.634], [6.974, 7.584, 13.168], [3.329, 9.028, 8.032], [9.567, 7.525, 5.325], [6.842, 2.643, 7.101], [8.034, 3.492, 11.001], [10.118, 0.272, 13.601], [4.959, 1.365, 12.698], [8.694, 0.784, 13.018], [4.662, 4.386, 10.939], [2.103, 0.509, 12.543], [6.763, 6.062, 10.869], [1.299, 4.576, 12.235], [0.62, 8.74, 12.428], [4.765, 10.403, 14.764], [10.649, 3.758, 23.554], [1.882, 0.444, 18.92], [8.767, 10.163, 18.139], [10.647, 10.449, 22.028], [5.398, 9.33, 21.741], [8.748, 6.547, 18.414], [5.59, 3.572, 19.442], [5.397, 6.608, 21.542], [5.398, 4.079, 21.732], [7.146, 3.759, 23.551], [2.438, 5.604, 17.621], [8.897, 9.334, 21.736], [5.316, 10.435, 19.03], [7.147, 5.197, 22.022], [10.65, 6.565, 23.494], [10.645, 1.315, 23.505], [4.75, 1.874, 18.76], [1.896, 9.329, 21.737], [5.362, 3.767, 17.394], [1.933, 2.602, 18.311], [1.897, 7.856, 23.125], [3.529, 10.329, 19.915], [4.641, 1.936, 16.649], [8.898, 4.084, 21.74], [5.331, 8.65, 18.06], [9.823, 2.642, 18.622], [0.851, 0.602, 16.972], [8.047, 10.288, 16.412], [5.405, 1.358, 21.544], [8.897, 6.611, 21.539], [3.644, 9.005, 23.556], [7.06, 10.553, 19.963], [10.641, 0.342, 19.934], [8.918, 1.524, 15.945], [10.517, 2.4, 16.748], [1.897, 2.61, 23.13], [8.847, 4.483, 19.03], [5.397, 7.858, 23.128], [3.803, 4.598, 19.883], [2.267, 4.122, 13.448], [10.65, 5.195, 22.022], [3.648, 6.562, 23.498], [1.902, 6.606, 21.54], [10.646, 9.006, 23.552], [3.647, 10.443, 22.027], [0.94, 9.094, 16.533], [7.147, 6.565, 23.496], [7.148, 9.007, 23.554], [8.898, 1.363, 21.544], [2.004, 4.366, 19.142], [1.899, 4.077, 21.736], [0.994, 3.295, 15.262], [3.649, 3.756, 23.553], [3.648, 5.195, 22.023], [8.897, 7.861, 23.124], [5.399, 2.611, 23.126], [3.65, 1.314, 23.497], [8.773, 1.123, 19.492], [1.894, 1.356, 21.547], [3.609, 0.13, 17.21], [3.357, 2.934, 15.287], [7.148, 10.449, 22.029], [4.582, 8.988, 16.273], [10.676, 4.941, 19.815], [9.403, 4.5, 16.97], [8.898, 2.611, 23.131], [1.359, 9.048, 18.444], [2.884, 7.797, 16.566], [7.152, 1.316, 23.505], [6.739, 8.856, 15.594], [7.486, 2.778, 19.312], [9.282, 6.552, 16.602], [10.023, 8.1, 19.686], [7.651, 3.686, 15.677], [2.108, 6.702, 16.91], [7.648, 6.411, 15.467], [5.001, 5.426, 16.223], [9.489, 8.676, 16.088], [6.028, 7.017, 19.231], [5.863, 4.336, 13.689], [0.805, 1.807, 10.992], [5.068, 7.168, 15.022], [6.993, 5.113, 19.824], [2.226, 3.422, 14.724], [0.798, 6.873, 16.467], [6.22, 0.523, 17.099]]}, "run_times": ["melt and quench of 2 cells with the learned potential PET-MAD, 64 runs (158 atoms): 3,214 to 6,331 s each on 4 vCPUs (AMD EPYC, Intel Xeon).", "r²SCAN relaxation, 126 runs (158 atoms): 135 to 856 s each on 16 vCPUs (AMD EPYC, Intel Xeon).", "HSE06 single point, 4 runs (158 atoms): 378 to 540 s each on 16 vCPUs (AMD EPYC)."]}